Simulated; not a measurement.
{"material": "Aea2 Si₂CN₄(100) on Pm-3m FeCo(110)", "what": "A dielectric film's permittivity, and the inverse capacitance of its ideal interface, calculated in r²SCAN+rVV10", "check_against_measurements": "The interface capacitance from this method failed its check against measurements, so it is only an ideal, abrupt interface's and shouldn't be taken for a real device's. On six measured capacitors it did worse than guessing, being about 60 m²/F too low for two of amorphous Al₂O₃, for which sapphire stood in, and from 7 too low to 9 too high for the others. The permittivities were far better than guessing, but also missed the bars that were set beforehand: the static one through a few crystals with soft modes, and the electronic one narrowly.", "cell": {"method": "Both lattices are from r²SCAN+rVV10 in VASP, and the electrode is strained to fit the film. This is the pair's smallest fit, whose faces needn't be those that would grow. The learned potential PET-MAD, with D3's dispersion, relaxed 32 placings and chose the endings and how the two lie. The potential has no spin, so it held the electrode rigid, with stand-ins for any Fe or Co. r²SCAN+rVV10 in our DFT code then relaxed the stack to 0.01 eV/Å, within any symmetry that it nearly had, and with the electrode's last 3 Å held where that potential left it. In DFT the electrode started as a ferromagnet. It wasn't searched for unstable modes, and nothing tests whether the two would react.", "film": {"bulk_lattice_lengths_A": [5.447, 13.937, 4.835], "atoms": 126, "thickness_between_outer_atoms_A": 23.0, "plane_at_the_interface_before_relaxing": "2 Si and 2 N"}, "electrode": {"bulk_lattice_lengths_A": [2.828, 2.828, 2.828], "atoms": 60, "thickness_between_outer_atoms_A": 8.2, "plane_at_the_interface_before_relaxing": "6 Fe and 6 Co", "strain_in_the_plane": "+0.6% and −1.3%"}, "shortest_distance_across": "1.97 Å, from the electrode's Fe to the film's N"}, "definitions": "The permittivity is along the film's normal. For a film of thickness t, 1/C per area is t/(ε ε₀) plus this one interface's inverse capacitance, and a capacitor's other interface adds its own. t counts from where the film would begin if all its atoms had the density of its middle, and each Å by which that plane is moved into the film adds 11.29/ε m²/F. A negative value only means that the film acts thinner than t. The added oxide thickness is the same quantity in Å of SiO₂. The electrode's imperfect screening is included. A small part of that, the Fermi level's rise within its bands, was worked out from its levels outside the program. Here t counts from 0.91 Å above the electrode's highest atom. Our DFT code's own output counts t from the input's dielectric_boundary, midway between the two sides, and lacks that small part, so it prints another value.", "with_relaxed_ions": {"method": "r²SCAN+rVV10, on 6×2 k-points with 0.15 eV of Gaussian smearing. A charged sheet over the film draws in 3×10¹² electrons per cm², and the values come from a straight line through the potential's change in the film. The ions relax in its field, at 0 K, with the film free along its normal and in shear but clamped in its plane. Constant forces cancel those that the first relaxation left.", "program": "Our DFT code (PAW, 500 eV)", "known_error": "The permittivity was a median of 4% from measurements at room temperature, on 39 crystals, but four of the five measured above 30 came out 18 to 110% too high. The inverse capacitance failed its check, and in trials on about 40 stacks a thicker film, a tighter relaxation or an electrode's finer k-mesh moved it by up to 0.8 m²/F, but for one that then fell into another structure.", "moment_of_the_cell_bohr_magnetons": 142.7, "errors_from_the_lines_bend_and_any_leak_alone": {"permittivity": 0.03, "inverse_capacitance_m2_per_F": 0.1}, "static_permittivity": 5.13, "inverse_interface_capacitance_m2_per_F": -2.2, "added_oxide_thickness_A": -0.8}, "with_frozen_ions": {"method": "r²SCAN+rVV10, on 6×2 k-points with 0.15 eV of Gaussian smearing. A charged sheet over the film draws in 3×10¹² electrons per cm², and the values come from a straight line through the potential's change in the film. The ions are frozen.", "program": "Our DFT code (PAW, 500 eV)", "known_error": "The permittivity was 5% too high on average, against 36 measured crystals. This inverse capacitance wasn't compared with measurements. A k-mesh twice as fine moved it by up to 0.3 m²/F on ten electrodes. VASP repeated it within 0.5 on five of the six stacks that had a value in both codes.", "moment_of_the_cell_bohr_magnetons": 142.7, "errors_from_the_lines_bend_and_any_leak_alone": {"permittivity": 0.01, "inverse_capacitance_m2_per_F": 0.2}, "electronic_permittivity": 2.88, "inverse_interface_capacitance_m2_per_F": -2.8, "added_oxide_thickness_A": -1.0}, "bulk_crystal": {"method": "The dielectric response of the film's bulk crystal in r²SCAN+rVV10, along the film's normal, at 0 K and in a fixed cell", "program": "our DFT code", "known_error": "Against measurements, the electronic value was 5% too high on average (41 crystals). The static one was a median of 5% off (43), but up to 60% too high where a mode is soft, and over three times too high in rutile.", "pressure_at_this_lattice_GPa": -0.2, "static_permittivity": 5.17, "electronic_permittivity": 2.85}, "structure": {"about": "As relaxed above. The first 126 atoms are the film's.", "cell_in_the_plane_A": [[4.835, 0.0], [0.0, 13.937]], "symbols": "N Si N C N Si N N Si N C N Si N N Si N C N Si N N Si N C N Si N N Si N C N Si N N Si N C N Si N N Si N C N Si N N Si N C N Si N N Si N C N Si N N Si N C N Si N N Si N C N Si N N Si N C N Si N N Si N C N Si N N Si N C N Si N N Si N C N Si N N Si N C N Si N N Si N C N Si N N Si N C N Si N Fe Co Fe Co Fe Co Fe Co Fe Co Fe Co Fe Co Fe Co Fe Co Fe Co Fe Co Fe Co Fe Co Fe Co Fe Co Fe Co Fe Co Fe Co Fe Co Fe Co Fe Co Fe Co Fe Co Fe Co Fe Co Fe Co Fe Co Fe Co Fe Co Fe Co", "positions_A": "4.30 3.86 38.64; 2.80 3.49 38.19; 2.10 2.00 38.34; 2.30 14.73 38.27; 4.87 6.58 38.17; 5.01 4.95 37.62; 1.86 4.63 37.35; 4.30 4.91 36.01; 2.61 5.25 35.89; 2.32 6.92 35.73; 4.78 15.06 35.45; 4.81 2.29 35.15; 0.20 3.95 34.79; 1.87 4.35 34.62; 4.30 4.31 33.27; 2.62 3.94 33.12; 2.36 2.30 32.79; 2.36 1.12 32.58; 4.76 6.91 32.30; 0.20 5.26 32.03; 1.88 4.90 31.89; 4.30 4.81 30.53; 2.62 5.13 30.34; 2.32 6.70 29.78; 4.75 0.93 29.90; 4.74 2.13 29.96; 0.20 3.72 29.42; 1.88 4.03 29.23; 4.29 3.96 27.88; 2.62 3.55 27.75; 2.38 1.89 27.51; 2.38 0.72 27.22; 4.80 6.54 26.85; 0.21 4.87 26.62; 1.88 4.47 26.48; 4.30 4.39 25.13; 2.62 4.71 24.94; 2.33 6.29 24.40; 4.75 0.52 24.50; 4.74 1.72 24.54; 0.20 3.31 24.01; 1.89 3.62 23.82; 4.30 3.56 22.46; 2.62 3.20 22.32; 2.35 1.56 22.01; 2.36 0.36 21.87; 4.80 6.15 21.57; 0.21 4.51 21.23; 1.88 4.14 21.08; 4.30 4.11 19.73; 2.63 4.53 19.58; 2.44 6.19 19.29; 4.79 0.40 18.99; 4.77 1.55 18.61; 5.03 3.23 18.44; 1.88 3.60 18.33; 4.29 3.77 16.96; 2.62 3.44 16.78; 2.37 1.80 16.18; 2.46 0.63 16.57; 5.04 6.42 17.05; 0.23 5.01 15.94; 1.88 4.49 15.66; 1.84 10.82 38.68; 0.35 10.46 38.21; 4.49 8.95 38.33; 4.72 7.76 38.25; 2.42 13.55 38.22; 2.56 11.92 37.66; 4.24 11.61 37.39; 1.84 11.89 36.05; 0.16 12.23 35.93; 4.70 13.90 35.77; 2.36 8.09 35.46; 2.35 9.27 35.21; 2.58 10.92 34.83; 4.25 11.32 34.66; 1.84 11.27 33.32; 0.16 10.91 33.17; 4.74 9.26 32.85; 4.78 8.09 32.58; 2.29 13.87 32.37; 2.58 12.22 32.08; 4.25 11.86 31.93; 1.84 11.78 30.58; 0.16 12.09 30.39; 4.69 13.67 29.83; 2.33 7.90 29.91; 2.27 9.10 30.03; 2.57 10.68 29.48; 4.26 10.98 29.29; 1.83 10.91 27.94; 0.16 10.50 27.80; 4.75 8.84 27.57; 4.80 7.69 27.21; 2.33 13.49 26.92; 2.58 11.83 26.68; 4.25 11.42 26.54; 1.83 11.36 25.19; 0.15 11.67 25.00; 4.69 13.25 24.47; 2.33 7.49 24.52; 2.27 8.68 24.65; 2.57 10.26 24.09; 4.25 10.58 23.89; 1.83 10.49 22.54; 0.15 10.14 22.39; 4.68 8.50 22.08; 4.77 7.33 21.82; 2.30 13.10 21.74; 2.58 11.48 21.34; 4.25 11.13 21.17; 1.82 11.13 19.83; 0.16 11.53 19.67; 4.77 13.19 19.35; 2.39 7.37 19.04; 2.29 8.54 18.78; 2.56 10.21 18.57; 4.24 10.56 18.45; 1.80 10.72 17.11; 0.15 10.37 16.90; -0.03 8.72 16.31; 4.95 7.58 16.77; 2.48 13.40 16.86; 2.56 11.84 16.01; 4.21 11.39 15.77; 2.11 6.05 6.00; 4.53 6.05 6.00; 3.72 7.21 8.01; 2.92 4.88 8.01; 2.11 6.06 10.02; 4.53 6.05 10.01; 3.72 7.21 12.02; 2.91 4.89 12.00; 2.14 6.02 14.19; 4.55 6.02 13.90; 3.72 3.72 6.00; 1.31 3.72 6.00; 0.50 4.88 8.01; 4.53 2.56 8.01; 3.72 3.73 10.01; 1.30 3.72 10.00; 0.51 4.89 11.98; 4.52 2.56 12.01; 3.73 3.75 13.97; 1.26 3.71 13.88; 2.11 13.01 6.00; 4.53 13.01 6.00; 3.72 0.24 8.01; 2.92 11.85 8.01; 2.11 13.02 10.01; 4.53 13.02 10.02; 3.73 0.24 12.06; 2.93 11.85 11.98; 2.08 13.06 13.92; 4.55 12.98 14.03; 0.50 1.40 6.00; 2.92 1.40 6.00; 2.11 2.56 8.01; 1.31 0.24 8.01; 0.49 1.40 10.00; 2.92 1.40 10.02; 2.11 2.56 12.01; 1.30 0.26 12.00; 0.47 1.40 14.04; 2.90 1.46 14.00; 3.72 10.69 6.00; 1.31 10.69 6.00; 0.50 11.85 8.01; 4.53 9.53 8.01; 3.73 10.68 10.01; 1.31 10.69 10.01; 0.50 11.86 12.01; 4.55 9.52 12.02; 3.77 10.66 13.99; 1.37 10.77 13.94; 0.50 8.37 6.00; 2.92 8.37 6.00; 2.11 9.53 8.01; 1.31 7.21 8.01; 0.51 8.36 10.03; 2.92 8.37 10.02; 2.12 9.53 12.04; 1.32 7.20 12.05; 0.53 8.36 14.13; 2.92 8.33 13.94"}, "run_times": ["structure search with the learned potential PET-MAD and D3 (186 atoms): 660 s on 16 vCPUs (AMD EPYC).", "r²SCAN+rVV10 relaxation of the stack in our DFT code (186 atoms): 1,622 s on 32 vCPUs (AMD EPYC).", "r²SCAN+rVV10 gating of the stack with frozen ions in our DFT code (186 atoms): 1,172 s on 60 vCPUs (Intel Xeon).", "r²SCAN+rVV10 gating of the stack with relaxed ions in our DFT code (186 atoms): 3,144 s on 60 vCPUs (AMD EPYC).", "r²SCAN+rVV10 dielectric response of the bulk crystal in our DFT code (14 atoms): 118 s on 16 vCPUs (AMD EPYC)."]}